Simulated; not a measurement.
{"material": "amorphous Mg₀.₆Zn₀.₄O₀.₈₆N₀.₁ on GaN", "family": "amorphous insulators on GaN and silicon carbide", "design": {"channel": "GaN", "host": "Mg", "guest": "Zn", "share": 0.4, "nitrogen": 0.1}, "what": "one cell of amorphous Mg₀.₆Zn₀.₄O₀.₈₆N₀.₁", "formula": "Mg42Zn28N6O61", "method": "Quenched from the melt with the learned potential PET-MAD, which also gave the vibrations, and relaxed with its cell in r²SCAN (our DFT code). The gap with vibrations is from one snapshot, so its difference from the gap at rest is noisy. A gap is at Γ. It passes over one filled level for every 20 anions, and up to as many empty ones that are spread over fewer than ten atoms. The optical permittivity is from r²SCAN in VASP.", "check_against_measurements": {"summary": "Barriers for holes were compared with 18 photoemission values from three groups, mostly of simple oxides on GaN. A change of insulator within one group's values was 0.63 eV off, against 1.03 eV for predicting no change, but among the metal oxides alone it was hardly better than predicting no change. Barriers for electrons failed the same check (1.6 eV off, no better than no change), and oxynitrides, the interface's own dipole and the other properties are unchecked.", "properties": {"barrier for holes": {"bar": "missed, with an error in a change of 0.63 eV, where 0.5 was allowed and predicting no change gives 1.03", "least_change_taken_as_resolved": "0.65 eV"}}, "failed": {"barrier for electrons": "an error in a change of 1.63 eV, against a bar of 0.50 and 1.60 for predicting no change"}}, "known_limit": "Against 12 measured cases on GaN and SiC, ten of this method's conduction edges were within about 0.8 eV, as often high as low. MgO's was about 3 eV too low, and that of an oxide of Al and Ti 1.5 eV too high. So a change in the barrier for electrons between insulators was no better than predicting none.", "caveats": ["By our own rule, a cell is partly crystallised if its cations' strongest Bragg peak is over half a perfect crystal's. Glassy ones have 0.15 to 0.4 of it, and some lie between.", "The hybrid's gaps of these glasses can miss those of real films by about 2 eV either way. Silica's is 9.9 eV against a measured 8.9 (Afanas'ev and Stesmans, 2000), and MgO's barriers on GaN are 2.3 eV for holes and 0.1 for electrons, against a measured 1.2 and 2.8 (Supardan and colleagues, 2019)."], "quench_ps": 15.0, "partly_crystallised": false, "density_g_cm3": 3.849, "optical_permittivity_zz": 3.546, "gap_ev": {"r2scan": 1.901, "hse06": 2.848, "dielectric_dependent_pbe0": 3.837, "dielectric_dependent_pbe0_with_vibrations": 3.827}, "cations": {"Mg": {"anions_around": 4.476, "median_bond_angstrom": 2.024}, "Zn": {"anions_around": 3.607, "median_bond_angstrom": 1.961}}, "largest_force_left_ev_angstrom": 0.019, "structure_from_learned_potential": {"lattice_angstrom": [[11.908, 0.0, 0.0], [0.0, 11.908, 0.0], [0.0, 0.0, 11.908]], "sites_fractional": [["Zn", 0.9891, 0.1634, 0.2593], ["O", 0.6627, 0.3263, 0.0902], ["Mg", 0.4978, 0.0057, 0.3826], ["O", 0.8403, 0.0932, 0.8549], ["O", 0.399, 0.0149, 0.9577], ["Zn", 0.375, 0.1856, 0.9686], ["O", 0.6589, 0.5443, 0.2393], ["Mg", 0.4405, 0.4295, 0.4755], ["Mg", 0.3832, 0.3927, 0.1629], ["O", 0.0767, 0.4235, 0.9942], ["N", 0.1689, 0.8728, 0.9559], ["Mg", 0.8662, 0.842, 0.6917], ["Mg", 0.8349, 0.0648, 0.0168], ["Zn", 0.1197, 0.6785, 0.5841], ["O", 0.6091, 0.4896, 0.9174], ["O", 0.7672, 0.9571, 0.2512], ["Zn", 0.7378, 0.0811, 0.7395], ["Mg", 0.6353, 0.9202, 0.6064], ["O", 0.4159, 0.2158, 0.1356], ["Mg", 0.4595, 0.5564, 0.9227], ["N", 0.4279, 0.7315, 0.8754], ["O", 0.6451, 0.0128, 0.4583], ["Zn", 0.6853, 0.7098, 0.2215], ["O", 0.1759, 0.6831, 0.1319], ["Mg", 0.8318, 0.7158, 0.0567], ["O", 0.9677, 0.6929, 0.9713], ["O", 0.6889, 0.341, 0.4694], ["N", 0.9386, 0.1846, 0.1037], ["O", 0.7315, 0.508, 0.6512], ["Mg", 0.4442, 0.8176, 0.271], ["Zn", 0.8278, 0.2949, 0.1324], ["Zn", 0.7457, 0.0977, 0.3177], ["O", 0.6612, 0.0656, 0.0321], ["Mg", 0.6971, 0.5098, 0.4875], ["O", 0.8792, 0.1518, 0.3929], ["O", 0.0196, 0.5287, 0.2505], ["Mg", 0.3142, 0.8523, 0.5282], ["Zn", 0.6865, 0.828, 0.8984], ["Mg", 0.6289, 0.3211, 0.9285], ["Mg", 0.338, 0.858, 0.9475], ["O", 0.5969, 0.7808, 0.3367], ["Zn", 0.5195, 0.239, 0.724], ["Zn", 0.1116, 0.4525, 0.1506], ["Mg", 0.1915, 0.8626, 0.1365], ["Mg", 0.9154, 0.4989, 0.6424], ["O", 0.7065, 0.762, 0.5406], ["Mg", 0.5524, 0.7216, 0.4871], ["Mg", 0.5099, 0.5635, 0.3031], ["Mg", 0.2299, 0.1792, 0.1618], ["O", 0.5413, 0.56, 0.4684], ["Mg", 0.2868, 0.6626, 0.7782], ["N", 0.6613, 0.7784, 0.059], ["Zn", 0.7437, 0.4938, 0.824], ["Zn", 0.0135, 0.2393, 0.5512], ["Mg", 0.0184, 0.5169, 0.419], ["Zn", 0.1344, 0.6971, 0.9787], ["Mg", 0.5548, 0.0454, 0.906], ["O", 0.9211, 0.6908, 0.6391], ["O", 0.4846, 0.8372, 0.592], ["O", 0.9892, 0.8826, 0.7875], ["Zn", 0.3615, 0.4072, 0.7258], ["Zn", 0.1748, 0.4038, 0.5818], ["O", 0.8514, 0.5447, 0.4375], ["O", 0.7882, 0.9687, 0.6373], ["O", 0.2525, 0.0138, 0.1723], ["N", 0.4482, 0.3323, 0.6215], ["Zn", 0.1946, 0.0327, 0.9375], ["Zn", 0.1421, 0.0438, 0.5923], ["Mg", 0.0528, 0.2552, 0.9893], ["Mg", 0.876, 0.0275, 0.5115], ["O", 0.3806, 0.8211, 0.107], ["O", 0.2802, 0.3827, 0.4595], ["Zn", 0.4813, 0.8095, 0.7479], ["Mg", 0.6538, 0.3664, 0.2896], ["O", 0.5222, 0.9804, 0.2221], ["Zn", 0.3295, 0.6431, 0.1532], ["O", 0.1687, 0.04, 0.7656], ["Zn", 0.7405, 0.667, 0.6688], ["Mg", 0.6608, 0.4993, 0.0773], ["Zn", 0.5956, 0.1755, 0.1299], ["Mg", 0.9619, 0.6736, 0.8036], ["O", 0.4307, 0.5306, 0.0851], ["O", 0.9864, 0.091, 0.613], ["O", 0.8907, 0.3279, 0.6221], ["O", 0.1994, 0.3661, 0.7402], ["Zn", 0.3391, 0.2359, 0.5386], ["Mg", 0.0527, 0.6898, 0.2506], ["Mg", 0.1513, 0.8697, 0.7666], ["Zn", 0.8873, 0.2741, 0.7908], ["O", 0.5108, 0.2109, 0.882], ["O", 0.0665, 0.8614, 0.2458], ["O", 0.7375, 0.3237, 0.8095], ["Zn", 0.4546, 0.23, 0.3], ["Mg", 0.9052, 0.8812, 0.2143], ["Zn", 0.0519, 0.8574, 0.4133], ["O", 0.8169, 0.3727, 0.2688], ["Mg", 0.9448, 0.5223, 0.973], ["O", 0.1325, 0.6295, 0.8342], ["Mg", 0.1657, 0.2093, 0.7513], ["O", 0.0279, 0.3455, 0.4253], ["O", 0.2122, 0.1857, 0.9882], ["Mg", 0.168, 0.4705, 0.8601], ["Zn", 0.5106, 0.7542, 0.0189], ["O", 0.782, 0.7446, 0.8044], ["O", 0.1707, 0.9424, 0.4781], ["O", 0.0491, 0.6912, 0.423], ["O", 0.1879, 0.201, 0.5834], ["O", 0.2274, 0.3508, 0.198], ["Mg", 0.8836, 0.7077, 0.4754], ["O", 0.0261, 0.2162, 0.8337], ["Mg", 0.4019, 0.9958, 0.1224], ["O", 0.1463, 0.1566, 0.3083], ["O", 0.4413, 0.1539, 0.438], ["Mg", 0.9828, 0.0554, 0.7764], ["Mg", 0.8464, 0.5359, 0.2436], ["O", 0.3659, 0.9118, 0.3822], ["O", 0.6465, 0.1758, 0.6478], ["O", 0.3336, 0.5115, 0.8364], ["Mg", 0.8572, 0.3253, 0.4193], ["Zn", 0.6537, 0.9289, 0.1365], ["Zn", 0.9979, 0.8688, 0.9533], ["N", 0.2338, 0.7681, 0.6545], ["O", 0.9062, 0.5132, 0.8136], ["O", 0.0703, 0.522, 0.5805], ["O", 0.88, 0.9059, 0.0494], ["O", 0.8902, 0.8772, 0.4374], ["O", 0.8181, 0.5406, 0.069], ["O", 0.6033, 0.933, 0.7946], ["O", 0.3893, 0.6658, 0.2971], ["Mg", 0.6087, 0.1858, 0.4848], ["O", 0.6235, 0.1992, 0.2929], ["Mg", 0.7246, 0.8747, 0.3933], ["Mg", 0.2283, 0.0079, 0.337], ["Mg", 0.173, 0.3128, 0.3553], ["O", 0.8565, 0.7178, 0.227], ["Mg", 0.7236, 0.3327, 0.639], ["O", 0.4782, 0.3943, 0.3043]]}, "structure_after_r2scan": {"lattice_angstrom": [[12.0, -0.017, 0.031], [-0.017, 11.917, 0.139], [0.031, 0.139, 11.801]], "sites_fractional": [["Zn", 0.9898, 0.1631, 0.2606], ["O", 0.662, 0.3214, 0.0957], ["Mg", 0.4996, 0.0067, 0.3778], ["O", 0.8438, 0.0907, 0.8487], ["O", 0.3973, 0.0155, 0.9572], ["Zn", 0.3746, 0.1879, 0.9718], ["O", 0.6571, 0.5452, 0.2376], ["Mg", 0.4369, 0.434, 0.4747], ["Mg", 0.3772, 0.3928, 0.167], ["O", 0.0741, 0.4209, 0.9964], ["N", 0.1712, 0.8737, 0.9531], ["Mg", 0.8698, 0.842, 0.6888], ["Mg", 0.8355, 0.064, 0.0142], ["Zn", 0.1211, 0.6758, 0.5831], ["O", 0.6092, 0.4876, 0.9223], ["O", 0.7653, 0.9601, 0.2477], ["Zn", 0.7335, 0.0716, 0.7404], ["Mg", 0.6364, 0.918, 0.604], ["O", 0.4076, 0.2221, 0.1379], ["Mg", 0.461, 0.5562, 0.929], ["N", 0.4279, 0.7317, 0.8776], ["O", 0.6443, 0.0107, 0.4561], ["Zn", 0.6835, 0.7101, 0.2196], ["O", 0.1755, 0.693, 0.135], ["Mg", 0.8343, 0.7219, 0.0558], ["O", 0.9701, 0.6955, 0.97], ["O", 0.6907, 0.3417, 0.4712], ["N", 0.9381, 0.1813, 0.1033], ["O", 0.732, 0.5076, 0.6527], ["Mg", 0.4369, 0.8076, 0.2747], ["Zn", 0.826, 0.2877, 0.1356], ["Zn", 0.7444, 0.0976, 0.3187], ["O", 0.6643, 0.0688, 0.0246], ["Mg", 0.6971, 0.5093, 0.4877], ["O", 0.877, 0.1528, 0.3912], ["O", 0.0179, 0.5328, 0.2497], ["Mg", 0.3161, 0.8499, 0.5262], ["Zn", 0.6868, 0.8322, 0.8951], ["Mg", 0.627, 0.3168, 0.9334], ["Mg", 0.3395, 0.8575, 0.9502], ["O", 0.5922, 0.7871, 0.3308], ["Zn", 0.5201, 0.2395, 0.7226], ["Zn", 0.1041, 0.4469, 0.1549], ["Mg", 0.1826, 0.8687, 0.1339], ["Mg", 0.9151, 0.4959, 0.6461], ["O", 0.7083, 0.7591, 0.5337], ["Mg", 0.555, 0.7198, 0.4844], ["Mg", 0.5073, 0.5601, 0.2975], ["Mg", 0.2292, 0.1808, 0.1611], ["O", 0.5431, 0.5599, 0.4651], ["Mg", 0.2883, 0.6601, 0.7812], ["N", 0.6635, 0.7837, 0.0576], ["Zn", 0.7439, 0.4905, 0.8266], ["Zn", 0.0111, 0.2416, 0.5529], ["Mg", 0.0179, 0.5158, 0.4196], ["Zn", 0.1352, 0.6979, 0.9797], ["Mg", 0.5517, 0.0479, 0.9048], ["O", 0.9216, 0.6904, 0.6377], ["O", 0.4867, 0.8344, 0.5892], ["O", 0.9941, 0.8808, 0.7819], ["Zn", 0.3657, 0.4075, 0.7311], ["Zn", 0.1788, 0.4058, 0.5853], ["O", 0.8514, 0.5442, 0.4356], ["O", 0.7883, 0.9667, 0.6341], ["O", 0.2505, 0.0141, 0.1702], ["N", 0.447, 0.3351, 0.6212], ["Zn", 0.1997, 0.0341, 0.9329], ["Zn", 0.145, 0.0487, 0.5855], ["Mg", 0.0518, 0.2528, 0.9877], ["Mg", 0.878, 0.0277, 0.5087], ["O", 0.3881, 0.8224, 0.1109], ["O", 0.2787, 0.3855, 0.4585], ["Zn", 0.4804, 0.8078, 0.7464], ["Mg", 0.6528, 0.3661, 0.2897], ["O", 0.5279, 0.0089, 0.2118], ["Zn", 0.3229, 0.6432, 0.1585], ["O", 0.1732, 0.0405, 0.7607], ["Zn", 0.7442, 0.6664, 0.6685], ["Mg", 0.6696, 0.4945, 0.0784], ["Zn", 0.5945, 0.1634, 0.1386], ["Mg", 0.9674, 0.6729, 0.8019], ["O", 0.4237, 0.534, 0.092], ["O", 0.9892, 0.0888, 0.6077], ["O", 0.8897, 0.3258, 0.6254], ["O", 0.2046, 0.3654, 0.7443], ["Zn", 0.3401, 0.2382, 0.5399], ["Mg", 0.0519, 0.693, 0.2516], ["Mg", 0.1557, 0.8709, 0.7622], ["Zn", 0.8826, 0.2613, 0.7945], ["O", 0.5081, 0.2129, 0.8833], ["O", 0.0636, 0.8649, 0.247], ["O", 0.7371, 0.3215, 0.8144], ["Zn", 0.4549, 0.2294, 0.3006], ["Mg", 0.9037, 0.8845, 0.2164], ["Zn", 0.0523, 0.858, 0.4162], ["O", 0.8151, 0.3748, 0.2657], ["Mg", 0.9456, 0.5241, 0.9752], ["O", 0.135, 0.6253, 0.8382], ["Mg", 0.1678, 0.2096, 0.7513], ["O", 0.0249, 0.3452, 0.4224], ["O", 0.212, 0.1863, 0.9853], ["Mg", 0.1713, 0.4671, 0.8649], ["Zn", 0.5145, 0.7558, 0.0183], ["O", 0.7798, 0.7492, 0.8012], ["O", 0.1731, 0.94, 0.4792], ["O", 0.0496, 0.6911, 0.4234], ["O", 0.1863, 0.2067, 0.5812], ["O", 0.2219, 0.3498, 0.2005], ["Mg", 0.8837, 0.7069, 0.4721], ["O", 0.0274, 0.2122, 0.8317], ["Mg", 0.3993, 0.9932, 0.1235], ["O", 0.1458, 0.1539, 0.3105], ["O", 0.44, 0.151, 0.4415], ["Mg", 0.9865, 0.0536, 0.772], ["Mg", 0.8466, 0.5383, 0.245], ["O", 0.3675, 0.9126, 0.3763], ["O", 0.6461, 0.1746, 0.6492], ["O", 0.3363, 0.5097, 0.8423], ["Mg", 0.856, 0.3256, 0.4173], ["Zn", 0.6528, 0.9317, 0.1331], ["Zn", 0.0012, 0.8699, 0.9501], ["N", 0.2357, 0.7637, 0.6537], ["O", 0.9044, 0.5161, 0.8162], ["O", 0.0693, 0.5189, 0.5822], ["O", 0.8836, 0.905, 0.0476], ["O", 0.8913, 0.8786, 0.4338], ["O", 0.82, 0.5475, 0.0701], ["O", 0.6023, 0.9384, 0.7912], ["O", 0.3837, 0.6586, 0.3049], ["Mg", 0.6084, 0.1859, 0.4847], ["O", 0.6235, 0.2014, 0.3013], ["Mg", 0.7246, 0.8738, 0.3912], ["Mg", 0.2273, 0.0063, 0.3353], ["Mg", 0.1715, 0.3087, 0.3607], ["O", 0.8534, 0.7208, 0.2305], ["Mg", 0.7246, 0.3307, 0.6416], ["O", 0.477, 0.3932, 0.3058]]}, "run_times": ["r²SCAN and HSE06 on the channel's crystal in our DFT code (4 atoms): 11 s on 16 vCPUs (Intel Xeon).", "melt, quench and vibrations of the glass with PET-MAD, 6 runs (137 atoms): 4,826 to 5,172 s each on 4 vCPUs (AMD EPYC).", "r²SCAN relaxation of the glass in our DFT code, 6 runs (137 atoms): 241 to 617 s each on 16 vCPUs (AMD EPYC, Intel Xeon).", "levels of the glass in our DFT code, once with HSE06 and twice with dielectric-dependent PBE0, 6 runs (137 atoms): 644 to 984 s each on 16 vCPUs (Intel Xeon).", "melt and quench of the insulator on the channel with PET-MAD, 10 runs (323 atoms): 1,481 to 2,427 s each on 16 vCPUs (AMD EPYC).", "r²SCAN relaxation of the stack in our DFT code, 10 runs (413 atoms): 422 to 1,363 s each on 16 vCPUs (Intel Xeon)."]}